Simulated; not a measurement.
{"series": "Permittivity and gap: rutile TiO₂ with 2 Al for Ti and 1 O vacancy in 8 formula units, in the lowest arrangement found, as a (110) film strained towards the lattice of MoO₂", "what_changes": "the share of the misfit", "about": "These values are gathered from the members' own records, and the series may have further members that aren't given here. A pair of members is compared in the methods that have both. The methods disagree on it if two put it in opposite orders, each by more than any stated margin, and it's otherwise too close to tell if one is within that margin. Signs are counted likewise. A percentage is null where the mean size is within the margin. Agreement between methods doesn't show that they're right.", "quantities": [{"quantity": "1000 over the static permittivity normal to the film", "methods_and_checks": ["DFT in VASP at 0 K, in small ordered cells, from structures that the learned potential PET-MAD proposed. Each functional has its own relaxations. A ferroelectric cell's permittivity is that of one frozen domain. So a dopant or strain that makes it more polar can lower it here, and yet raise it at room temperature, by bringing the Curie point nearer. No such permittivity has a check against measurements. Of the checks against measurements that bear on such cells, r²SCAN+rVV10 passed 1 and missed 4, as the members' records say. It missed the check of changes with doping and alloying. A doped cell is one arrangement in one shape of cell, either of which can decide the sign of a change. Undoped rutile TiO₂ is much too soft here. Its permittivity in r²SCAN+rVV10 is about 270 along a and 440 along c, against a measured 90 and 167 at room temperature, and 115 and 251 at 4 K (Samara and Peercy). So it probably turns polar too readily with strain or dopants. In PBEsol even the stress-free crystal distorts, by its vibration at (½, ½, ¼), which the real one doesn't."], "members": [{"member": "0%", "note": "As the cell repeats, its added Al atoms form endless sheets of sites under 4.7 Å apart. By formal charges, its ions' shifts give a polarisation in µC/cm² of 12.4 in r²SCAN+rVV10, 13.7 in PBEsol and 11.5 in the LDA.", "r²SCAN+rVV10": 32.6, "PBEsol": 34.7, "LDA": 28.7}, {"member": "50%", "note": "As the cell repeats, its added Al atoms form endless sheets of sites under 4.7 Å apart. By formal charges, its ions' shifts give a polarisation in µC/cm² of 9.1 in r²SCAN+rVV10, 10.7 in PBEsol and 7.6 in the LDA. Since the film keeps the shear of its dopants' order, lengths in its plane differ by up to 1.5% in r²SCAN+rVV10 from those of an unsheared film on that electrode, whose permittivity could differ by tens of percent. Its own record lists a doubt.", "r²SCAN+rVV10": 26.0, "PBEsol": 29.9, "LDA": 19.3}, {"member": "100%", "note": "As the cell repeats, its added Al atoms form endless sheets of sites under 4.7 Å apart. By formal charges, its ions' shifts give a polarisation in µC/cm² of 11.5 in r²SCAN+rVV10, 11.6 in PBEsol and 9.8 in the LDA. Since the film keeps the shear of its dopants' order, lengths in its plane differ by up to 1.5% in r²SCAN+rVV10 from those of an unsheared film on that electrode, whose permittivity could differ by tens of percent. Its own record lists a doubt.", "r²SCAN+rVV10": 16.1, "PBEsol": 15.5, "LDA": 17.1}], "agreement": {"margin": 0.4, "all methods": {"on_each_member's_sign": {"agree": 3, "disagree": 0}, "on_each_pair's_order": {"agree": 3, "disagree": 0}}, "PBEsol against r²SCAN+rVV10": {"on_each_member's_sign": {"agree": 3, "disagree": 0}, "on_each_pair's_order": {"agree": 3, "disagree": 0}, "mean_difference": 1.8, "mean_absolute_difference_as_percent_of_the_mean_size": 8.8, "mean_absolute_difference_in_changes_between_members_as_percent_of_their_mean_size": 27.3}, "LDA against r²SCAN+rVV10": {"on_each_member's_sign": {"agree": 3, "disagree": 0}, "on_each_pair's_order": {"agree": 3, "disagree": 0}, "mean_difference": -3.2, "mean_absolute_difference_as_percent_of_the_mean_size": 15.5, "mean_absolute_difference_in_changes_between_members_as_percent_of_their_mean_size": 46.7}}}, {"quantity": "1000 over the mean static permittivity", "methods_and_checks": ["DFT in VASP at 0 K, in small ordered cells, from structures that the learned potential PET-MAD proposed. Each functional has its own relaxations. A ferroelectric cell's permittivity is that of one frozen domain. So a dopant or strain that makes it more polar can lower it here, and yet raise it at room temperature, by bringing the Curie point nearer. No such permittivity has a check against measurements. Of the checks against measurements that bear on such cells, r²SCAN+rVV10 passed 1 and missed 4, as the members' records say. It missed the check of changes with doping and alloying. A doped cell is one arrangement in one shape of cell, either of which can decide the sign of a change. Undoped rutile TiO₂ is much too soft here. Its permittivity in r²SCAN+rVV10 is about 270 along a and 440 along c, against a measured 90 and 167 at room temperature, and 115 and 251 at 4 K (Samara and Peercy). So it probably turns polar too readily with strain or dopants. In PBEsol even the stress-free crystal distorts, by its vibration at (½, ½, ¼), which the real one doesn't."], "members": [{"member": "0%", "note": "As the cell repeats, its added Al atoms form endless sheets of sites under 4.7 Å apart. By formal charges, its ions' shifts give a polarisation in µC/cm² of 12.4 in r²SCAN+rVV10, 13.7 in PBEsol and 11.5 in the LDA.", "r²SCAN+rVV10": 23.8, "PBEsol": 22.0, "LDA": 23.1}, {"member": "50%", "note": "As the cell repeats, its added Al atoms form endless sheets of sites under 4.7 Å apart. By formal charges, its ions' shifts give a polarisation in µC/cm² of 9.1 in r²SCAN+rVV10, 10.7 in PBEsol and 7.6 in the LDA. Since the film keeps the shear of its dopants' order, lengths in its plane differ by up to 1.5% in r²SCAN+rVV10 from those of an unsheared film on that electrode, whose permittivity could differ by tens of percent. Its own record lists a doubt.", "r²SCAN+rVV10": 16.5, "PBEsol": 15.5, "LDA": 15.2}, {"member": "100%", "note": "As the cell repeats, its added Al atoms form endless sheets of sites under 4.7 Å apart. By formal charges, its ions' shifts give a polarisation in µC/cm² of 11.5 in r²SCAN+rVV10, 11.6 in PBEsol and 9.8 in the LDA. Since the film keeps the shear of its dopants' order, lengths in its plane differ by up to 1.5% in r²SCAN+rVV10 from those of an unsheared film on that electrode, whose permittivity could differ by tens of percent. Its own record lists a doubt.", "r²SCAN+rVV10": 21.5, "PBEsol": 19.5, "LDA": 20.4}], "agreement": {"margin": 0.4, "all methods": {"on_each_member's_sign": {"agree": 3, "disagree": 0}, "on_each_pair's_order": {"agree": 3, "disagree": 0}}, "PBEsol against r²SCAN+rVV10": {"on_each_member's_sign": {"agree": 3, "disagree": 0}, "on_each_pair's_order": {"agree": 3, "disagree": 0}, "mean_difference": -1.6, "mean_absolute_difference_as_percent_of_the_mean_size": 7.8, "mean_absolute_difference_in_changes_between_members_as_percent_of_their_mean_size": 13.7}, "LDA against r²SCAN+rVV10": {"on_each_member's_sign": {"agree": 3, "disagree": 0}, "on_each_pair's_order": {"agree": 3, "disagree": 0}, "mean_difference": -1.03, "mean_absolute_difference_as_percent_of_the_mean_size": 5.0, "mean_absolute_difference_in_changes_between_members_as_percent_of_their_mean_size": 8.2}}}, {"quantity": "the permittivity between fields of ±1 MV/cm normal to the film", "methods_and_checks": ["DFT in VASP at 0 K, in small ordered cells, from structures that the learned potential PET-MAD proposed. Each functional has its own relaxations. Of the checks against measurements that bear on such cells, r²SCAN+rVV10 passed none and missed 1, as the members' records say. A doped cell is one arrangement in one shape of cell, either of which can decide the sign of a change."], "members": [{"member": "0%", "note": "As the cell repeats, its added Al atoms form endless sheets of sites under 4.7 Å apart.", "r²SCAN+rVV10": 31.2, "PBEsol": 28.9, "LDA": 35.8}, {"member": "50%", "note": "As the cell repeats, its added Al atoms form endless sheets of sites under 4.7 Å apart. Since the film keeps the shear of its dopants' order, lengths in its plane differ by up to 1.5% in r²SCAN+rVV10 from those of an unsheared film on that electrode, whose permittivity could differ by tens of percent. Its own record lists a doubt.", "r²SCAN+rVV10": 42.2, "PBEsol": 34.8, "LDA": 132.0}, {"member": "100%", "note": "As the cell repeats, its added Al atoms form endless sheets of sites under 4.7 Å apart. Since the film keeps the shear of its dopants' order, lengths in its plane differ by up to 1.5% in r²SCAN+rVV10 from those of an unsheared film on that electrode, whose permittivity could differ by tens of percent. Its own record lists a doubt.", "r²SCAN+rVV10": 65.4, "PBEsol": 100.0, "LDA": 59.9}], "agreement": {"margin": 1.8, "all methods": {"on_each_member's_sign": {"agree": 3, "disagree": 0}, "on_each_pair's_order": {"agree": 2, "disagree": 1}}, "PBEsol against r²SCAN+rVV10": {"on_each_member's_sign": {"agree": 3, "disagree": 0}, "on_each_pair's_order": {"agree": 3, "disagree": 0}, "mean_difference": 8.3, "mean_absolute_difference_as_percent_of_the_mean_size": 31.9, "mean_absolute_difference_in_changes_between_members_as_percent_of_their_mean_size": 122.8}, "LDA against r²SCAN+rVV10": {"on_each_member's_sign": {"agree": 3, "disagree": 0}, "on_each_pair's_order": {"agree": 2, "disagree": 1}, "mean_difference": 29.6, "mean_absolute_difference_as_percent_of_the_mean_size": 72.0, "mean_absolute_difference_in_changes_between_members_as_percent_of_their_mean_size": 278.7}}}, {"quantity": "the gap, in eV", "methods_and_checks": ["DFT in VASP at 0 K, in small ordered cells, from structures that the learned potential PET-MAD proposed. Each functional has its own relaxations, but for the hybrids and any G₀W₀, which are on the r²SCAN+rVV10 structures. Of the checks against measurements that bear on such cells, HSE06 passed 1 and missed none, as the members' records say. A doped cell is one arrangement in one shape of cell, either of which can decide the sign of a change."], "members": [{"member": "0%", "note": "As the cell repeats, its added Al atoms form endless sheets of sites under 4.7 Å apart.", "r²SCAN+rVV10": 2.57, "PBEsol": 2.17, "LDA": 2.14, "HSE06": 3.8, "dielectric-dependent hybrid": 3.78}, {"member": "50%", "note": "As the cell repeats, its added Al atoms form endless sheets of sites under 4.7 Å apart. Since the film keeps the shear of its dopants' order, lengths in its plane differ by up to 1.5% in r²SCAN+rVV10 from those of an unsheared film on that electrode, whose permittivity could differ by tens of percent. Its own record lists a doubt.", "r²SCAN+rVV10": 2.56, "PBEsol": 2.17, "LDA": 2.12, "HSE06": 3.77, "dielectric-dependent hybrid": 3.75}, {"member": "100%", "note": "As the cell repeats, its added Al atoms form endless sheets of sites under 4.7 Å apart. Since the film keeps the shear of its dopants' order, lengths in its plane differ by up to 1.5% in r²SCAN+rVV10 from those of an unsheared film on that electrode, whose permittivity could differ by tens of percent. Its own record lists a doubt.", "r²SCAN+rVV10": 2.9, "PBEsol": 2.44, "LDA": 2.39, "HSE06": 4.11, "dielectric-dependent hybrid": 4.17}], "agreement": {"margin": 0.02, "all methods": {"on_each_member's_sign": {"agree": 3, "disagree": 0}, "on_each_pair's_order": {"agree": 2, "disagree": 0, "too_close_to_tell": 1}}, "PBEsol against r²SCAN+rVV10": {"on_each_member's_sign": {"agree": 3, "disagree": 0}, "on_each_pair's_order": {"agree": 2, "disagree": 0, "too_close_to_tell": 1}, "mean_difference": -0.417, "mean_absolute_difference_as_percent_of_the_mean_size": 15.6, "mean_absolute_difference_in_changes_between_members_as_percent_of_their_mean_size": 20.6}, "LDA against r²SCAN+rVV10": {"on_each_member's_sign": {"agree": 3, "disagree": 0}, "on_each_pair's_order": {"agree": 2, "disagree": 0, "too_close_to_tell": 1}, "mean_difference": -0.46, "mean_absolute_difference_as_percent_of_the_mean_size": 17.2, "mean_absolute_difference_in_changes_between_members_as_percent_of_their_mean_size": 23.5}, "HSE06 against r²SCAN+rVV10": {"on_each_member's_sign": {"agree": 3, "disagree": 0}, "on_each_pair's_order": {"agree": 2, "disagree": 0, "too_close_to_tell": 1}, "mean_difference": 1.22, "mean_absolute_difference_as_percent_of_the_mean_size": 45.5, "mean_absolute_difference_in_changes_between_members_as_percent_of_their_mean_size": 5.9}, "dielectric-dependent hybrid against r²SCAN+rVV10": {"on_each_member's_sign": {"agree": 3, "disagree": 0}, "on_each_pair's_order": {"agree": 2, "disagree": 0, "too_close_to_tell": 1}, "mean_difference": 1.22, "mean_absolute_difference_as_percent_of_the_mean_size": 45.7, "mean_absolute_difference_in_changes_between_members_as_percent_of_their_mean_size": 23.5}}}]}